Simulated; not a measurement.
{"formula": "Hf2NbMn", "space_group": "P4/mmm", "property": "electric field gradients and quadrupole couplings", "method": {"name": "r²SCAN", "program": "dft", "known_error": "In our tests on 74 crystals, none a known magnet or with a U, 83 quadrupole couplings lay typically 10% from the measured ones, but small ones can be far off, and in four salts with nearly degenerate d orbitals Fe's Mössbauer splittings were mostly 1.6 to 3 times too large."}, "notes": ["The gradients are for atoms at rest. Vzz is the tensor's principal value of largest size. A coupling is the size of eQVzz/h, for the isotope's tabulated quadrupole moment Q (Stone, IAEA, INDC(NDS)-0833, 2021).", "Spin–orbit coupling is left out, which can move the gradients at and beside Hf. In our tests it moved some heavy elements' by next to nothing, and Bi's in Bi₂Se₃ by over half.", "The gradients are those of the magnetic state, whose order, uneven filling of the orbitals or slight distortion can give a site a gradient or an asymmetry that the structure's symmetry forbids. Where it makes a site's atoms differ, the largest is given. An NQR line leaves out the hyperfine field of that order, which would split it.", "The remaining notes are on the crystal's structure and ground state.", "A non-collinear magnetic order, of which none was calculated, may be lower.", "r²SCAN can give a metal moments that are too large, or that the real one lacks, and can choose the wrong order."], "caution": "Some of these results are doubtful; see the notes after them.", "structure": {"cell": {"a": 3.429, "c": 6.504}, "sites": [["Hf", "2g", 0, 0, 0.252], ["Nb", "1c", 0.5, 0.5, 0], ["Mn", "1d", 0.5, 0.5, 0.5]], "relaxed_in": "r²SCAN", "starting_structure": "a calculated one from the Alexandria database"}, "values": {"sites": {"Hf": {"Vzz_1e21_V_per_m2": 3.0, "asymmetry": 0.0, "isotope": "177Hf", "quadrupole_coupling_size_MHz": 244, "highest_NQR_line_MHz": 52.4}, "Nb": {"Vzz_1e21_V_per_m2": 2.7, "asymmetry": 0.0, "Vzz_axis": "along c (towards a neighbouring Mn)", "isotope": "93Nb", "quadrupole_coupling_size_MHz": 20.9, "highest_NQR_line_MHz": 3.48}, "Mn": {"Vzz_1e21_V_per_m2": -1.71, "asymmetry": 0.0, "isotope": "55Mn", "quadrupole_coupling_size_MHz": 13.6, "highest_NQR_line_MHz": 4.09}}}, "ground_state": {"method": "r²SCAN", "program": "dft", "energy_above_hull_meV_per_atom": 108, "magnetic_order": "antiferromagnetic"}, "notes_on_the_results": {"notes": ["By Löwdin's projections, Nb's d orbitals hold 4.58 electrons, and dxy + dx²−y² − (dxz + dyz)/2 − dz² is 0.00, with z along the axis of Vzz. These counts move charge from anions to cations, so they compare only between sites with like neighbours, and to about 0.03 electron. A positive imbalance makes Vzz more positive, but uneven p orbitals, which aren't counted, often outweigh it.", "At Hf and Mn, a coarser mesh of k-points may change the gradient by up to a quarter, or by 0.04 × 10²¹ V/m² where it is small."]}, "run_times": {"this_property": ["r²SCAN single point with electric field gradients, 2 runs (8 atoms, spin-polarised): 28 s (1,200 k-points) and 69 s (2,592 k-points) on 16 vCPUs (Intel Xeon).", "r²SCAN single point (8 atoms, 1,728 k-points, spin-polarised): 74 s on 16 vCPUs (Intel Xeon).", "Together these used 46 vCPU-minutes."]}}